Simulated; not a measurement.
{"formula": "CrGe2F6", "space_group": "C2/c", "property": "altermagnetism and spin splitting", "method": {"name": "r²SCAN+U+rVV10 (U = 1 eV on Cr)", "program": "dft", "known_error": "Its classing of a given order agreed with a second analysis for all 137 antiferromagnets in our tests, so it is as sure as the calculated order and structure."}, "notes": ["The remaining notes are on the crystal's structure and ground state.", "In our tests on five chlorides and bromides, the gap in r²SCAN with a U was up to 1.5 eV too narrow. We have tested no fluoride, whose gap may be several eV too narrow.", "r²SCAN+U+rVV10 can choose the wrong magnetic order, or give one to a crystal that really has none."], "caution": "The crystal's structure or ground state is in some doubt; see the notes after the results.", "structure": {"cell": {"a": 9.329, "b": 10.723, "c": 5.35, "beta": 108.26}, "sites": [["Cr", "4e", 0, 0.0852, 0.25], ["Ge", "8f", 0.1483, 0.3738, 0.1315], ["F", "8f", 0.1173, 0.3457, 0.4515], ["F", "8f", 0.1267, 0.0712, 0.6209], ["F", "8f", 0.1467, 0.1998, 0.1011]], "relaxed_in": "r²SCAN+U+rVV10 (U = 1 eV on Cr)", "starting_structure": "a calculated one from the Alexandria database"}, "values": {"is_altermagnet": false, "largest_spin_moment_within_a_sphere_μB": 3.13}, "ground_state": {"method": "r²SCAN+U+rVV10", "program": "dft", "energy_above_hull_meV_per_atom": 176, "magnetic_order": "antiferromagnetic"}, "notes_on_the_results": {"notes": ["In the calculated order, spins are opposed in all of the Cr–Cr pairs at 3.24 Å. The real crystal's pattern can be another.", "It isn't an altermagnet, since an inversion takes one spin's atoms to the other's, which makes the two spins' bands the same at every k-point. None of the orders that were searched is one.", "The remaining notes are on the crystal's structure and ground state.", "The crystal's relaxation moved far from the starting structure.", "Another structure of this formula, one from Alexandria in space group P-1, lies 45 meV per atom below the crystal."]}}